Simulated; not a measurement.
{"formula": "GaO", "space_group": "Immm", "property": "band gap", "method": {"name": "HSE06, without phonons or spin–orbit coupling, but for the values that name the coupling", "program": "dft", "known_error": "In our tests on 31 oxides and halides of Zn, Cd, Ga, In, Ge, Sn or Sb, HSE06's gap was nearly always narrower than the measured one, by 0.55 eV on average."}, "notes": ["HSE06's band edges were sought on its k-mesh, at points where the ground state's bands lie at or near their edges, and where its own levels pointed to a narrower gap. So a place that symmetry doesn't fix is usually taken from those bands, and is only rough.", "Coordinates of k are in the reciprocal axes of the conventional cell.", "The remaining notes are on the crystal's structure and ground state.", "The crystal lies 73 meV per atom above another structure of this formula, one from our own calculations in space group Pbca."], "values": {"band_gap_eV": 3.11, "gap_type": "indirect, but nearly direct", "valence_top_at": "near k = (0.13, 0, 1)", "conduction_bottom_at": "zone-boundary point k = (0, 0, 1)", "least_direct_gap_eV": 3.13, "least_direct_gap_at": "zone-boundary point k = (0, 0, 1)", "band_gap_with_spin_orbit_eV": 3.11}, "structure": {"cell": {"a": 3.29, "b": 3.954, "c": 8.229}, "sites": [["Ga", "4i", 0, 0, 0.1472], ["O", "4j", 0.5, 0, 0.2734]], "relaxed_in": "r²SCAN", "starting_structure": "a calculated one from the Alexandria database"}, "ground_state": {"method": "r²SCAN", "program": "dft", "energy_above_hull_meV_per_atom": 73, "band_gap_eV": 2.41, "magnetic_order": "none"}, "notes_on_the_results": {"notes": ["At their nearest, the two edges' k-points lie 0.25 Å⁻¹ apart.", "Spin–orbit coupling doesn't change the gap in r²SCAN on this structure, and so is taken not to change HSE06's."]}, "run_times": {"this_property": ["HSE06 single point with band energies (4 atoms, 243 k-points, bands at 2 k-points): 14 s on 16 vCPUs (AMD EPYC).", "r²SCAN+SOC single point with band energies (4 atoms, 160 k-points, with a search for the band edges over many further k-points): 12 s on 4 vCPUs (AMD EPYC).", "Together these used 4.5 vCPU-minutes.", "Of these, the runs added for a study of the band edges with spin–orbit coupling (methods run: r²SCAN+SOC) used 48 vCPU-seconds.", "A calculation may also rest on runs that weren't added for it."]}}